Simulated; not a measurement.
{"formula": "Mn3Sn(PO4)6", "space_group": "P1", "property": "effective masses", "method": {"name": "r²SCAN+U without spin–orbit coupling or phonons, as the bare bands' conductivity masses, averaged over each edge's carriers at 300 K", "program": "The DFT code and BoltzTraP2 26.3.1"}, "notes": ["A carrier's mass is the harmonic mean over directions.", "The distance to the next band is the least at one k-point, among the states within 0.1 eV of the edge.", "The moments are held in their order, which a real crystal may have lost at 300 K. Another order, even of nearly the same energy, can halve or double a heavy mass.", "Values are capped at 50 mₑ. A heavier mass is only rough, and the interpolation's noise can make it far too light.", "These masses can depend strongly on the U, and with the same U two codes differed by a quarter in one of our tests. Real carriers in such a crystal may hop as small polarons, which are left out.", "The remaining notes are on the crystal's structure and ground state.", "In our tests on oxides, the gap in r²SCAN with a U missed measured ones by 0.5 eV on average, and was about as often too wide as too narrow.", "r²SCAN+U can choose the wrong magnetic order, or give one to a crystal that really has none."], "caution": "Some of these results are doubtful; see the notes after them.", "structure": {"cell": {"a": 8.186, "b": 8.209, "c": 8.637, "alpha": 61.69, "beta": 89.78, "gamma": 60.17}, "sites": [["Mn", "1a", 0, 0, 0], ["Mn", "1a", 0.2104, 0.5771, 0.6297], ["Mn", "1a", 0.7126, 0.5916, 0.1074], ["Sn", "1a", 0.4989, 0.0181, 0.4696], ["P", "1a", 0.0954, 0.0884, 0.2974], ["P", "1a", 0.3174, 0.086, 0.8084], ["P", "1a", 0.3973, 0.5181, 0.3007], ["P", "1a", 0.6013, 0.5031, 0.8111], ["P", "1a", 0.8303, 0.7826, 0.3029], ["P", "1a", 0.8965, 0.7923, 0.8056], ["O", "1a", 0.1029, 0.6683, 0.7877], ["O", "1a", 0.1143, 0.0637, 0.1301], ["O", "1a", 0.153, 0.8699, 0.4726], ["O", "1a", 0.1675, 0.0215, 0.8473], ["O", "1a", 0.2028, 0.6994, 0.1389], ["O", "1a", 0.2309, 0.159, 0.3113], ["O", "1a", 0.2428, 0.3028, 0.7987], ["O", "1a", 0.3436, 0.1123, 0.6269], ["O", "1a", 0.3598, 0.4884, 0.4823], ["O", "1a", 0.4576, 0.4433, 0.7906], ["O", "1a", 0.4734, 0.3078, 0.3015], ["O", "1a", 0.5145, 0.9014, 0.9676], ["O", "1a", 0.5445, 0.5865, 0.2649], ["O", "1a", 0.5571, 0.7098, 0.635], ["O", "1a", 0.5862, 0.5348, 0.9747], ["O", "1a", 0.621, 0.9047, 0.3116], ["O", "1a", 0.7434, 0.9385, 0.6187], ["O", "1a", 0.8132, 0.312, 0.8502], ["O", "1a", 0.8517, 0.9686, 0.1577], ["O", "1a", 0.8601, 0.6175, 0.2503], ["O", "1a", 0.8662, 0.6127, 0.9488], ["O", "1a", 0.8772, 0.9498, 0.8627], ["O", "1a", 0.881, 0.2727, 0.2607], ["O", "1a", 0.9814, 0.6493, 0.4914]], "relaxed_in": "r²SCAN+U (U = 1.7 eV on Mn)", "starting_structure": "a calculated one from the Alexandria database"}, "values": {"electron_mass_mₑ": 32, "electron_masses_by_direction_mₑ": {"at 14° from [1−10]": 14, "at 14° from c": "over 50", "at 17° from [110]": "over 50"}, "electron_density_of_states_mass_mₑ": 11, "effective_density_of_conduction_states_at_300_K_per_cm3": 9e+20, "distance_to_the_next_conduction_band_of_its_spin_eV": 0.01, "hole_mass_mₑ": 29, "hole_masses_by_direction_mₑ": {"along [101]": 18, "at 17° from the normal to the ac plane": 38, "at 17° from [10−1]": "over 50"}, "hole_density_of_states_mass_mₑ": 14, "effective_density_of_valence_states_at_300_K_per_cm3": 1.3e+21, "distance_to_the_next_valence_band_of_its_spin_eV": 0.01}, "ground_state": {"method": "r²SCAN+U", "program": "dft", "energy_above_hull_meV_per_atom": 87, "magnetic_order": "antiferromagnetic", "kind_of_order_is_decided_in_this_method": false}, "notes_on_the_results": {"notes": ["Electrons: 13.5 mₑ at 14° from [1−10], 53 at 14° from c and 1400 at 17° from [110], with a harmonic mean of 32.1. Their density-of-states mass, with all bands and valleys, is 10.9 mₑ. At the edge's own wavevector, the next band of its spin lies 0.06 eV higher. Among the states within 0.1 eV of the edge, that vertical distance falls to about 0.01 eV.", "Holes: 17.5 mₑ along [101], 38.1 at 17° from the normal to the ac plane and 53 at 17° from [10−1], with a harmonic mean of 29.4. Their density-of-states mass, with all bands and valleys, is 13.8 mₑ. At the edge's own wavevector, the next band of its spin lies 0.06 eV lower. Among the states within 0.1 eV of the edge, that vertical distance falls to about 0.01 eV.", "The gap of these bands, 0.17 eV, is well under HSE06's, 0.77, but HSE06 can overstate the gaps of such compounds, so either may be the nearer.", "The real crystal may be a metal, without these band edges.", "The magnetic cell is twice as large as the crystal's primitive cell. That folds the bands, so the next band can be the same one, brought from another wavevector.", "The interpolation failed our checks on a uniform k-mesh of 75 points, so these masses are from one of 196, with any finer points near the band edges.", "The remaining notes are on the crystal's structure and ground state.", "The crystal's relaxation began in space group R3 with 34 atoms in the primitive cell, and didn't keep that symmetry.", "The magnetic order is undecided, since the lowest states are too close to rank with confidence.", "Against the structure on which the magnetic orders were first compared, the lowest one's relaxation shifts atoms by up to 0.20 Å.", "The magnetic order is in doubt, since the runs that ranked the orders may have filled the orbitals differently.", "The ground state's band edges weren't searched for again with spin–orbit coupling, so its gap with that may be too wide."], "on_the_method": {"known_error": "We have no test on magnets or on bands as narrow as its electrons' and holes', whose masses depend strongly on the functional and the U, and whose real carriers often hop as small polarons."}}, "run_times": {"this_property": ["r²SCAN+U single point with band energies, 16 runs (68 atoms, 108 k-points, spin-polarised): from 2.2 min (bands at 2 k-points) to 13 min (bands at 160 k-points) on 16 vCPUs (AMD EPYC), summing to 2.1 h.", "BoltzTraP2, band interpolation and Boltzmann transport, 2 runs (68 atoms, 34 bands): 6 s (102 irreducible k-points) and 6 s (617 irreducible k-points) on 4 vCPUs (Intel Xeon).", "Together these used 34 vCPU-hours."]}}